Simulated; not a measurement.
{"formula": "Ru3Rh", "space_group": "P6_3/mmc", "property": "optical response and colour of a metal", "method": {"name": "r²SCAN", "program": "dft", "known_error": "In our tests on 21 metals, its reflectance near 633 nm missed the measured one by 4 percentage points in the median, but by 19 to 28 in copper, TiN and AuAl₂, and in an earlier test by 38 in VN."}, "notes": ["The spectrum is that of independent particles, without local fields or spin–orbit coupling. The free electrons' damping isn't calculated, but taken as 0.1 eV. The transitions between bands are smeared by 0.1 eV, and their lifetimes, which would smooth peaks and dips, are left out.", "A reflectance is a flat surface's at normal incidence, and the colour is that of its mirror reflection in daylight. They and ε are means over polarisations. The film is free-standing and has that mean ε, and the sunlight is AM1.5G. The sphere is far smaller than the wavelength, and a value for a range is a mean over photon energy. The dip is the lowest clear local minimum from 390 to 750 nm, and its place is only rough.", "The lowest plasmon is taken as the first energy at which ε₁ rises through zero with an ε₂ under 2, or under 5 if that zero is sharp. The strongest peak of energy loss can lie far higher. Over 8 eV ε₁ often grazes zero, so the plasmon can be many eV wide, and another zero could have counted. Its energy hasn't been tested against measurement."], "structure": {"cell": {"a": 5.409, "c": 4.271}, "sites": [["Ru", "6h", 0.8336, 0.6672, 0.25], ["Rh", "2c", "1/3", "2/3", 0.25]], "relaxed_in": "r²SCAN", "starting_structure": "a calculated one from the Materials Project"}, "values": {"unscreened_plasma_energy_of_free_electrons_eV": 7.59, "least_unscreened_plasma_energy_over_polarisations_eV": 7.31, "polarisation_of_plasmon_and_onset": "none, as they are those of the mean ε", "lowest_plasmon_eV": 10.41, "interband_onset_eV": null, "reflectance_percent": {"450 nm": 73, "550 nm": 73, "633 nm": 69, "650 nm": 69}, "permittivity_at_633_nm": {"ε1": -0.01, "ε2": 55}, "dip_in_reflectance": {"wavelength_nm": 700, "reflectance_percent": 68}, "interband_ε2": {"0.5 eV": 93, "0.75 eV": 54, "1 eV": 46, "1.25 eV": 55, "1.5 eV": 50, "2 eV": 55, "3 eV": 33, "5 eV": 7.7}, "plasmonic_quality_−ε1/ε2_at_633_nm": 0.0, "colour_CIELAB": {"L*": 88, "a*": -2, "b*": -1, "C*": 2}, "sunlight_absorbed_by_an_opaque_piece_percent": 26, "daylight_through_a_10_nm_film_percent": 6, "width_of_hyperbolic_range_eV": 0.0, "absorption_of_a_small_sphere_in_water_um2_per_um3": {"400 to 700 nm": 5.4, "700 to 1350 nm": 2.6}, "mean_interband_ε2_from_800_to_2500_nm": 55}, "ground_state": {"method": "r²SCAN", "program": "dft", "energy_above_hull_meV_per_atom": 12, "magnetic_order": "none"}, "notes_on_the_results": {"notes": ["The free electrons' plasma energy is 7.59 eV (7.3 across c and 8.1 along c). The mean ε₁ first rises through zero at 1.80 eV, but with an ε₂ of 50 that is too damped to count as a plasmon. The lowest zero that is sharp, or has little loss, is the plasmon at 10.41 eV.", "The mean ε₂ of the transitions between bands is already over 1 at 0.3 eV, the lowest energy that is looked at, so no onset is given. A clear window, in which it stays under 1 just above the plasmon, is looked for only where the plasmon lies under 5 eV.", "At 633 nm, by axis, ε is 10 + 58i across c and −21 + 48i along c. Depending on the polarisation, it reflects 67% across c and 74% along c, a contrast of 7 points.", "The absorption of a small sphere of it in water has no strong, clear peak between 0.5 and 5 eV, but rises to 32 μm² per μm³ by 5 eV. The sphere's plasmon needs ε₁ near −3.5 and a small ε₂.", "From 1.41 eV to 2.13 eV, ε₁ is negative for one polarisation and positive for another. But to count as hyperbolic it has to be larger in size than ε₂ in both, and no such range is 0.05 eV wide. Within that stretch it comes nearest at 1.84 eV, where ε is 12 + 52i across c and −22 + 50i along c."]}, "run_times": {"this_property": ["r²SCAN single point with independent-particle optics (8 atoms, 640 k-points, 75 empty bands): 14 min on 4 vCPUs (AMD EPYC)."]}}